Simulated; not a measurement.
{"formula": "Ca3Ga3SbSi2O14", "space_group": "P321", "property": "second-order optical susceptibility", "method": {"name": "r²SCAN perturbation theory to third order, for the electrons at low frequency with the ions held", "program": "The DFT code, with our own scripts for the figures over directions", "known_error": "In our tests on 17 crystals with gaps over 1.5 eV in r²SCAN, a main entry was typically 15% from the one measured with infrared light and at worst 3 times it, in NaNO₂, and small entries were far rougher."}, "notes": ["The response has local fields but no excitons, and keeps r²SCAN's own gap, which is about 4.4 eV on its k-mesh, though a mesh can miss the band edges.", "d is half of χ⁽²⁾, in Voigt's notation with x along a and z along c. Symmetry, and Kleinman's at low frequency, gives the entries that aren't listed, and all change sign in the inverted crystal.", "A powder's d is Kurtz and Perry's root mean square over orientations, which ignores phase matching. The largest d is a size, without its sign.", "Miller's ratio is the powder's d over the cube of the mean linear susceptibility.", "The values leave out spin–orbit coupling.", "The remaining notes are on the crystal's structure and ground state.", "The gap in r²SCAN is typically 20 to 30% too narrow, by our tests."], "values": {"powder_d_pm_per_V": 0.74, "largest_d_with_pump_and_harmonic_polarised_alike_pm_per_V": 1.08, "light_polarised_for_that_d": "along a", "d_pm_per_V": {"d11": -1.08}, "refractive_indices_for_light_polarised": {"across c": 1.762, "along c": 1.79}, "miller_ratio_pm_per_V": 0.076}, "structure": {"cell": {"a": 8.099, "c": 4.994}, "sites": [["Ca", "3e", 0.4265, 0, 0], ["Ga", "3f", 0.7467, 0, 0.5], ["Sb", "1a", 0, 0, 0], ["Si", "2d", "1/3", "2/3", 0.4512], ["O", "2d", "1/3", "2/3", 0.7712], ["O", "6g", 0.0857, 0.2256, 0.7661], ["O", "6g", 0.156, 0.68, 0.3128]], "relaxed_in": "r²SCAN", "starting_structure": "a calculated one from the Materials Cloud three-dimensional crystals database, as copied in the data set Massive Atomic Diversity"}, "ground_state": {"method": "r²SCAN", "program": "dft", "energy_above_hull_meV_per_atom": 0, "magnetic_order": "none"}, "run_times": {"this_property": ["r²SCAN DFPT Raman tensors and χ⁽²⁾ with their ground state (23 atoms, 16 k-points, 45-point k-mesh for the density and further k-points of its own for the field's response): 90 s on 16 vCPUs (AMD EPYC)."]}}